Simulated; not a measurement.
{"formula": "Cd2TeSe", "space_group": "P-4m2", "property": "point defect", "of": {"defect": "Se on Te's site"}, "method": {"name": "HSE06 supercell at one k-point, with the atoms held where r²SCAN+rVV10 left them after a search in PBEsol, and corrected for its size", "program": "VASP 6.6.1, with our DFT code for the band gap and the permittivities, and pydefect 0.10.1 for the correction", "known_error": "This sort of defect wasn't checked systematically, but donors' levels deeper than 0.1 eV were 0.3 eV from measured ones on average, and anion vacancies' 0.5 eV."}, "notes": ["Charges from +2 to −2 were calculated, in a supercell of 48 atoms whose images lie 11.8 Å apart. There, at one mean-value k-point, away from Γ, VASP relaxed 15 defect structures with PBEsol, and then, with r²SCAN+rVV10, the best at each charge that the defect held. A relaxation stops, often at its first step in the second functional, once it is predicted to gain under 4 meV more in the first or 8 meV in the second, and that gain is counted. One that runs out of steps may have up to 50 meV left. The size correction (after Kumagai and Oba) uses a static permittivity of 10.3 to 10.4 by axis.", "An electron that might trap itself beside it wasn't sought. Only the nearest neighbours are listed, so longer bonds may be left out.", "The remaining notes are on the crystal's structure and ground state.", "Without spin–orbit coupling, a narrow gap in r²SCAN+rVV10 of a compound of Sb, Te, Hg or Tl can be too wide as well as too narrow.", "With spin–orbit coupling a gap in r²SCAN+rVV10 is usually too narrow, so it needn't be nearer the real one than the gap without."], "structure": {"cell": {"a": 4.47, "c": 6.284}, "sites": [["Cd", "2g", 0, 0.5, 0.2679], ["Te", "1a", 0, 0, 0], ["Se", "1c", 0.5, 0.5, 0.5]], "relaxed_in": "r²SCAN+rVV10", "starting_structure": "a calculated one from the Materials Project"}, "values": {"host_band_gap_eV": 1.35, "stable_charges": [0], "transition_levels": []}, "ground_state": {"method": "r²SCAN+rVV10", "program": "our DFT code", "energy_above_hull_meV_per_atom": 15, "magnetic_order": "none"}, "notes_on_the_results": {"notes": ["VASP then ran HSE06 on one of the defect's structures and on the perfect cell, with the atoms held. Those are the states that were stable in r²SCAN or might become so, and the hybrid hasn't tested any other charge. The valence-band top is the perfect cell's highest level, moved by r²SCAN's step from its k-point to the true top, and the gap of 1.4 eV is HSE06's by our DFT code. These values leave out spin–orbit coupling, which narrows the ground state's gap by 0.22 eV.", "The defect is neutral at every Fermi level, with no level found in the gap. No positive state was found to be stable in the gap. No negative state was found to be stable in the gap.", "Counting from the valence-band top, the study from r²SCAN+rVV10's energies, in the same gap, has no level in the gap.", "At a charge of 0, it has 4 Cd at 2.67 Å, where Te had 4 Cd at 2.80 Å."]}, "run_times": {"this_property": ["Our DFT code, r²SCAN single point, 2 runs (4 atoms): 7 s (72 k-points) and 9 s (294 k-points) on 4 vCPUs (AMD EPYC).", "Our DFT code, r²SCAN single point with band energies, 3 runs (4 atoms, 245 k-points): from 7 s (bands at 3 k-points) to 16 s (bands at 100 k-points) on 4 vCPUs (AMD EPYC), summing to 33 s.", "Our DFT code, HSE06 single point (4 atoms, 108 k-points): 19 s on 16 vCPUs (AMD EPYC).", "Our DFT code, r²SCAN DFPT Γ-point phonons, permittivity and Born charges with their ground state (4 atoms, 245 k-points, 1,296-point k-mesh for the density and further k-points of its own for the field's response): 25 s on 16 vCPUs (AMD EPYC).", "pydefect, finite-size charge corrections, 13 runs: 1 to 3 s each on 4 vCPUs (AMD EPYC), summing to 27 s.", "Its runs, timed or not, include those on the perfect crystal, and the semilocal search for the defect's structures."]}}